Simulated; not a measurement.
{"formula": "Sr2AlSbO6", "space_group": "Fm-3m", "property": "band gap under pressure", "method": {"name": "r²SCAN, from cells of slightly less and more volume with the shape and atoms relaxed, at 0 K", "program": "dft", "known_error": "In our tests of r²SCAN on nine mostly stiff crystals without moments, the gap's dE/d ln V was on average 1.0 eV from the measured one and its dE/dP 7 meV per GPa, though a soft crystal's error per GPa can be many times that."}, "notes": ["The slopes leave out spin–orbit coupling, which can change them.", "The remaining notes are on the crystal's structure and ground state.", "The gap in r²SCAN is typically 20 to 30% too narrow, by our tests."], "structure": {"cell": {"a": 7.771}, "sites": [["Sr", "8c", 0.25, 0.25, 0.25], ["Al", "4a", 0, 0, 0], ["Sb", "4b", 0.5, 0.5, 0.5], ["O", "24e", 0.2464, 0, 0]], "relaxed_in": "r²SCAN", "starting_structure": "a calculated one from the Open Quantum Materials Database"}, "values": {"gap_slope_with_pressure_meV_per_GPa": 68.7, "gap_slope_with_log_volume_eV": -12.2, "least_direct_gap_slope_with_log_volume_eV": -12.2, "hydrostatic_bulk_modulus_GPa": 177}, "ground_state": {"method": "r²SCAN", "program": "dft", "energy_above_hull_meV_per_atom": 0, "band_gap_eV": 3.14, "band_gap_with_spin_orbit_eV": 3.14, "magnetic_order": "none"}, "notes_on_the_results": {"notes": ["With 2% less and more volume (steps of 0.02 in ln V), and the shape and atoms relaxed, the pressure changes by +3.70 and −3.39 GPa, which is a bulk modulus of 177 GPa.", "The r²SCAN gap changes by +247 meV when squeezed and by −240 meV when stretched, so dE/d ln V is −12.17 eV and dE/dP is 68.7 meV per GPa.", "The gap stays direct, so the least direct gap has nearly the same slope."]}, "run_times": {"this_property": ["r²SCAN relaxation in a fixed cell, 3 runs (10 atoms, 7×7×7 k-mesh): from 6 s (1 step) to 11 s (3 steps) on 4 vCPUs (Intel Xeon), summing to 28 s.", "r²SCAN single point with band energies, 3 runs (10 atoms, bands at 20 k-points): from 3 s (5×5×5 k-mesh) to 3 s (4×4×4 k-mesh) on 4 vCPUs (Intel Xeon), summing to 9 s.", "Together these used 2.5 vCPU-minutes."]}}